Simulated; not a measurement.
{"formula": "SrLu2S4", "space_group": "Pnma", "property": "band gap under pressure", "method": {"name": "r²SCAN, from cells of slightly less and more volume with the shape and atoms relaxed, at 0 K", "program": "dft", "known_error": "In our tests of r²SCAN on nine mostly stiff crystals without moments, the gap's dE/d ln V was on average 1.0 eV from the measured one and its dE/dP 7 meV per GPa, though a soft crystal's error per GPa can be many times that."}, "notes": ["The remaining notes are on the crystal's structure and ground state.", "The gap in r²SCAN is typically 20 to 30% too narrow, by our tests."], "values": {"gap_slope_with_pressure_meV_per_GPa": -49.3, "gap_slope_with_log_volume_eV": 3.42, "least_direct_gap_slope_with_log_volume_eV": 3.42, "hydrostatic_bulk_modulus_GPa": 69.3}, "structure": {"cell": {"a": 11.923, "b": 3.907, "c": 14.097}, "sites": [["Sr", "4c", 0.2404, 0.25, 0.1637], ["Lu", "4c", 0.0625, 0.25, 0.3894], ["Lu", "4c", 0.0824, 0.25, 0.9006], ["S", "4c", 0.0877, 0.25, 0.5763], ["S", "4c", 0.2951, 0.25, 0.8323], ["S", "4c", 0.374, 0.25, 0.528], ["S", "4c", 0.4733, 0.25, 0.2842]], "relaxed_in": "r²SCAN", "starting_structure": "a calculated one from the Materials Project"}, "ground_state": {"method": "r²SCAN", "program": "dft", "energy_above_hull_meV_per_atom": 0, "band_gap_eV": 2.14, "magnetic_order": "none"}, "notes_on_the_results": {"notes": ["With 2% less and more volume (steps of 0.02 in ln V), and the shape and atoms relaxed, the pressure changes by +1.44 and −1.33 GPa, which is a bulk modulus of 69.3 GPa. Each 1% of volume changes a by 0.42%, b by 0.30% and c by 0.28%.", "The r²SCAN gap changes by −70 meV when squeezed and by +66 meV when stretched, so dE/d ln V is 3.42 eV and dE/dP is −49.3 meV per GPa.", "The gap stays direct, so the least direct gap has nearly the same slope."]}, "run_times": {"this_property": ["r²SCAN relaxation in a fixed cell, 6 runs (28 atoms, 56 k-points): from 21 s (3 steps) to 77 s (5 steps) on 16 vCPUs, summing to 4.1 min.", "r²SCAN single point with band energies, 3 runs (28 atoms, bands at 14 k-points): from 9 s (20 k-points) to 40 s (12 k-points) on 16 vCPUs (AMD EPYC), summing to 59 s.", "Together these used 81 vCPU-minutes."]}}